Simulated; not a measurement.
{"formula": "CdIn4P4S", "space_group": "R3m", "property": "spin–orbit splittings at the band edges", "method": {"name": "r²SCAN with spin–orbit coupling", "program": "dft", "known_error": "In our tests on 11 semiconductors with no atom heavier than tellurium, r²SCAN's split-off energies were typically 5% under the measured ones (in Carrier and Wei, arXiv:cond-mat/0403409), while its gaps are usually too narrow, and its spin splittings have had only one test against measurement (Sakano et al., arXiv:1205.3005)."}, "notes": ["The bands, and so the gap, were made self-consistent with spin–orbit coupling, with no atom moved."], "caution": "The crystal's structure or ground state is in some doubt; see the notes after the results.", "structure": {"cell": {"a": 4.156, "c": 51.002}, "sites": [["Cd", "3a", 0, 0, 0], ["In", "3a", 0, 0, 0.1988], ["In", "3a", 0, 0, 0.3988], ["In", "3a", 0, 0, 0.5985], ["In", "3a", 0, 0, 0.7988], ["P", "3a", 0, 0, 0.0491], ["P", "3a", 0, 0, 0.2492], ["P", "3a", 0, 0, 0.4491], ["P", "3a", 0, 0, 0.8491], ["S", "3a", 0, 0, 0.6475]], "relaxed_in": "r²SCAN+rVV10", "starting_structure": "a calculated one, made by putting other elements into a structure from the Materials Project or the Crystallography Open Database and relaxing it with the learned potential PET-OMat"}, "values": {"r²SCAN_gap_without_the_coupling_eV": 0.96, "r²SCAN_gap_with_the_coupling_eV": 0.93, "valence_top_at": "Γ", "conduction_bottom_at": "Γ", "valence_spin_splitting_meV": 0, "valence_spin_splitting_coefficient_α_eV_Å": "under 0.05", "conduction_spin_splitting_meV": 0, "conduction_spin_splitting_coefficient_α_eV_Å": "under 0.05"}, "ground_state": {"method": "r²SCAN+rVV10", "program": "dft", "energy_above_hull_meV_per_atom": 9, "magnetic_order": "none"}, "notes_on_the_results": {"notes": ["Without the coupling, neither edge is a threefold level that lies clear of the other bands, so no split-off energy is given.", "Spins at the valence edge: the band's two branches lie within 1 meV of each other. Near Γ they have no splitting that is linear in k, or one with a coefficient under 0.05 eV Å.", "Spins at the conduction edge: the band's two branches lie within 1 meV of each other. Near Γ they have no splitting that is linear in k, or one with a coefficient under 0.05 eV Å.", "The remaining notes are on the crystal's structure and ground state.", "At its size, the gap in r²SCAN+rVV10 is typically 20 to 40% too narrow, by our tests, and can be under half the real one."]}, "run_times": {"this_property": ["r²SCAN single point, 2 runs (10 atoms): 5 s (49 k-points) and 9 s (196 k-points) on 4 vCPUs (AMD EPYC).", "r²SCAN single point with band energies, 2 runs (10 atoms, 121 k-points): 9 s (bands at 3 k-points) and 24 s (bands at 72 k-points) on 4 vCPUs (AMD EPYC).", "r²SCAN+SOC single point with band energies (10 atoms, 100 k-points, with a search for the band edges): 1.7 min on 16 vCPUs (Intel Xeon).", "Together these used 31 vCPU-minutes."]}}